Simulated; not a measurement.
{"formula": "RbNaMg2P2", "space_group": "P4mm", "property": "relaxed structure and formation energy", "method": {"name": "r²SCAN+rVV10", "program": "dft"}, "notes": ["A learned potential took the relaxation's first steps, and DFT finished it. No distortion of lower symmetry was looked for, except any that an order of spins or orbitals brings, so the crystal may be unstable against one.", "The hull is built from a list of measured and predicted phases of these elements, in the same method. Most of those were relaxed by a learned potential and then loosely by DFT, which in a few left the potential's cell as it was.", "A label such as P1 counts that element's sites, in the structure's order.", "The formation energy is relative to bcc Rb, bcc Na, hcp Mg and black P (measured enthalpies usually start from red P or else from white P, which lies higher).", "Our list of phases has no other structure of this formula, so none was compared.", "The gap in r²SCAN+rVV10 is typically 20 to 30% too narrow, by our tests."], "structure": {"cell": {"a": 4.368, "c": 7.762}, "sites": [["Rb", "1a", 0, 0, 0], ["Na", "1b", 0.5, 0.5, 0.3118], ["Mg", "2c", 0.5, 0, 0.6239], ["P", "1a", 0, 0, 0.4345], ["P", "1b", 0.5, 0.5, 0.8022]], "relaxed_in": "r²SCAN+rVV10", "before_relaxation": {"source": "a calculated one from the Open Quantum Materials Database", "space_group": "P4mm", "cell": {"a": 4.371, "c": 7.914}, "sites": [["Rb", "1a", 0, 0, 0], ["Na", "1b", 0.5, 0.5, 0.3189], ["Mg", "2c", 0.5, 0, 0.6229], ["P", "1a", 0, 0, 0.4326], ["P", "1b", 0.5, 0.5, 0.7993]]}}, "values": {"formation_energy_eV_per_atom": -0.743, "energy_above_hull_meV_per_atom": 36, "cohesive_energy_eV_per_atom": 2.86, "band_gap_eV": 1.72, "gap_is_direct": false, "least_direct_gap_eV": 1.77, "density_g_per_cm3": 2.46, "volume_Å3_per_atom": 24.68, "magnetic_order": "none", "dimensions_of_bonding": 3, "is_polar": true, "nearest_neighbours_Å": {"Mg–P": 2.59, "Na–P": 3.23, "Rb–P": 3.37}, "neighbours": {"Rb": "5 P (1 at 3.37 and 4 at 3.45 Å) [distorted RbP₅ square pyramid]", "Na": "4 P at 3.23 Å [NaP₄, all to one side, with angles of 85 and 146°; 1 more P at 3.81 Å]", "Mg": "4 P (2 at 2.59 and 2 at 2.63 Å) [MgP₄ tetrahedron, angles 107 to 115°]", "P1": "4 Mg at 2.63 Å, 4 Na at 3.23 Å and 1 Rb at 3.37 Å", "P2": "4 Mg at 2.59 Å and 4 Rb at 3.45 Å [PMg₄Rb₄ square antiprism]"}, "shortest_distances_of_other_pairs_Å": {"Mg–Mg": 3.09, "Na–Mg": 3.26, "Rb–Mg": 3.65, "Rb–Na": 3.92}, "lowest_mixture_of_other_formulas": [{"formula": "NaMgP", "space_group": "P4/nmm", "share_of_atoms": 0.5, "formation_energy_eV_per_atom": -0.762, "structure_is_from": "our own calculations"}, {"formula": "RbMgP", "space_group": "P4/nmm", "share_of_atoms": 0.5, "formation_energy_eV_per_atom": -0.795, "structure_is_by_analogy": true}], "energy_above_that_mixture_meV_per_atom": 36}, "notes_on_the_results": {"notes": ["Through its 4 P, Na shares edges with 4 Na and 4 Mg, and corners with 4 Na (Na–P–Na 146°) and 8 Mg. Through its 4 P, Mg shares edges with 2 Na and 4 Mg, and corners with 4 Na and 4 Mg (Mg–P–Mg 112 to 115°). That count leaves out Rb.", "No moments survive from a start with parallel spins.", "The band gap is indirect, from Z to Γ. The least direct gap lies at Γ."], "on_the_method": {"known_error": "On compounds with a large volume per atom in our tests, it missed measured formation enthalpies by 0.06 eV per atom and volumes by 1.7% on average. Its competing phases and elements may have used any of our builds. Put on one zero, their energies agreed within 0.13 meV per atom in nine of ten, but about one magnetic run in fifty ended in another state."}}, "run_times": {"relaxation_and_ground_state": ["The learned potential PET-MAD, first guess at the structure, which DFT may not use (6 atoms): 10 s on 4 vCPUs (AMD EPYC).", "r²SCAN+rVV10 single point, 2 runs (6 atoms): 4 s (64 k-points, spin-polarised) and 12 s (294 k-points) on 4 vCPUs.", "r²SCAN+rVV10 relaxation (6 atoms, 64 k-points, 6 steps): 13 s on 4 vCPUs (Intel Xeon).", "r²SCAN+rVV10 single point with band energies, 2 runs (6 atoms, 64 k-points): 12 s (bands at 64 k-points) and 12 s (bands at 23 k-points) on 4 vCPUs (Intel Xeon).", "Together these used 4.2 vCPU-minutes."]}}